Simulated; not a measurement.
{"formula": "Cu(PF6)F", "space_group": "Imma", "property": "relaxed structure and formation energy", "method": {"name": "r²SCAN+U (U = 3 eV on Cu)", "program": "dft", "known_error": "On oxides, oxysalts and halides of mono- and divalent Cu in our tests, each left out of the fit of its elements' energies, it missed measured formation enthalpies by 0.02 eV per atom on average. Its competing phases and elements may have used any of our builds. Put on one zero, their energies agreed within 0.13 meV per atom in nine of ten, but about one magnetic run in fifty ended in another state."}, "notes": ["The hull is built from a list of measured and predicted phases of these elements, in the same method. Most of those were relaxed by a learned potential and then loosely by DFT, which in a few left the potential's cell as it was.", "The energies of the metals with a U, and of O₂, F₂ and Cl₂, each have a shift that is fitted to measured formation enthalpies.", "A label such as F1 counts that element's sites, in the structure's order.", "The formation energy is relative to Cu's fitted energy, black P (measured enthalpies usually start from red P or else from white P, which lies higher) and F₂'s fitted energy.", "Our list of phases has no other structure of this formula, so none was compared.", "In our tests on five chlorides and bromides, the gap in r²SCAN with a U was up to 1.5 eV too narrow. We have tested no fluoride, whose gap may be several eV too narrow.", "r²SCAN+U can choose the wrong magnetic order, or give one to a crystal that really has none."], "caution": "Some of these results are doubtful; see the notes after them.", "values": {"formation_energy_eV_per_atom": -2.487, "energy_above_hull_meV_per_atom": 13, "band_gap_eV": 3.42, "gap_is_direct": true, "least_direct_gap_eV": 3.42, "density_g_per_cm3": 3.25, "volume_Å3_per_atom": 12.92, "magnetic_order": "antiferromagnetic", "kind_of_order_is_decided_in_this_method": true, "net_moment_μB_per_formula_unit": 0.0, "dimensions_of_bonding": 3, "is_polar": false, "nearest_neighbours_Å": {"P–F": 1.58, "Cu–F": 1.84}, "neighbours": {"Cu": "6 F (2 at 1.84 and 4 at 2.15 Å, the nearest two 180° apart) [CuF₆ octahedron, uneven bonds, angles 85 to 95°]", "P": "6 F (2 at 1.58 and 4 at 1.64 Å)", "F1": "2 Cu at 1.84 Å (135° apart)", "F2": "1 P at 1.58 Å", "F3": "1 P at 1.64 Å and 1 Cu at 2.15 Å (P–F–Cu 136°)"}, "shortest_distances_of_other_pairs_Å": {"Cu–Cu": 3.41}, "lowest_mixture_of_other_formulas": [{"formula": "PF5", "space_group": "P6_3/mmc", "share_of_atoms": 0.667, "formation_energy_eV_per_atom": -2.812, "structure_is_from": "the Materials Project"}, {"formula": "CuF2", "space_group": "P2_1/c", "share_of_atoms": 0.333, "formation_energy_eV_per_atom": -1.878, "structure_is_from": "the Materials Project"}], "energy_above_that_mixture_meV_per_atom": 13}, "structure": {"cell": {"a": 6.822, "b": 10.39, "c": 6.559}, "sites": [["Cu", "4c", 0.25, 0.25, 0.25], ["P", "4a", 0, 0, 0], ["F", "4e", 0, 0.25, 0.3568], ["F", "8h", 0, -0.0208, 0.2381], ["F", "16j", 0.1703, 0.1105, 1.0232]], "relaxed_in": "r²SCAN+U (U = 3 eV on Cu)", "before_relaxation": {"source": "a calculated one from the Open Quantum Materials Database", "space_group": "Imma", "cell": {"a": 6.695, "b": 10.189, "c": 5.578}, "sites": [["Cu", "4c", 0.25, 0.25, 0.25], ["P", "4a", 0, 0, 0], ["F", "4e", 0, 0.25, 0.3906], ["F", "8h", 0, 0.0062, 0.2831], ["F", "16j", 0.1733, 0.1144, 0.9847]]}}, "notes_on_the_results": {"notes": ["DFT reaches this structure both by itself and after a learned potential has taken the relaxation's first steps. No distortion of lower symmetry was looked for, except any that an order of spins or orbitals brings, so the crystal may be unstable against one.", "The crystal's relaxation moved far from the starting structure.", "Through its 6 F, Cu shares corners with 2 Cu (Cu–F–Cu 135°) and 4 P. Through its 6 F, P shares corners with 4 Cu.", "The relaxed crystal is itself among the listed phases, one built by analogy with a form of CuAsF₇.", "Occupations of the d shells' natural orbitals, out of 1 for each spin, with U = 3 eV on Cu: Cu, majority 1.00, 0.99 × 3, 0.98 and minority 1.00 × 2, 0.99 × 2, 0.19.", "The electrons with a U may settle in several states, and this is the lowest that a search found in this cell.", "The band gap is direct, at the zone-boundary point k = (0.5, 0, 0.5). Here k is in the reciprocal axes of the conventional cell."]}, "run_times": {"relaxation_and_ground_state": ["The learned potential PET-MAD, first guess at the structure, which DFT may not use (18 atoms): 15 s on 4 vCPUs (AMD EPYC).", "r²SCAN+U single point, 11 runs (18 atoms): from 10 s (48 k-points, light settings) to 20 s (4×4×4 k-mesh, spin-polarised, light settings) on 4 vCPUs (AMD EPYC), summing to 3.1 min.", "r²SCAN+U single point, 14 runs (spin-polarised): from 7 s (18 atoms, 180 k-points, light settings) to 19 s (36 atoms, 90 k-points, light settings) on 16 vCPUs, summing to 3.3 min.", "r²SCAN+U search for the lowest filling of the orbitals, 3 runs (18 atoms, 16 k-points, spin-polarised, light settings): 20 to 33 s each on 4 vCPUs (AMD EPYC), summing to 84 s.", "r²SCAN+U relaxation, 4 runs (18 atoms, spin-polarised): from 8 s (3×3×3 k-mesh, 2 steps) to 23 s (32 k-points, 8 steps) on 16 vCPUs (AMD EPYC), summing to 59 s.", "r²SCAN+U single point with band energies, 3 runs (18 atoms, 180 k-points, spin-polarised): from 19 s (bands at 34 k-points) to 24 s (bands at 113 k-points) on 16 vCPUs (AMD EPYC), summing to 63 s.", "Together these used 1.7 vCPU-hours."]}}